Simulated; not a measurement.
{"formula": "CaSn3(P2O7)2", "space_group": "P2_1/c", "property": "Bader charges", "method": {"name": "r²SCAN, with Bader's analysis of the density", "program": "our DFT code", "known_error": "In our tests on over 100 crystals, our DFT code's and VASP's mean charges of an element differed by 0.01 e in the median, and by about 0.3 e at most, in perchlorates, where our DFT code's match a calculation with all the electrons."}, "notes": ["Sites are numbered by element in the order of the structure's list, and are given only where an element's atoms differ by 0.05 e or more.", "A Bader charge is not an oxidation state: in a salt it's usually smaller, and in an alloy it also counts how the atoms share the space.", "Our own script averages the atoms' charges, and gives any maximum of the density on a bond between two like atoms of a non-metal or metalloid to those atoms.", "The values leave out spin–orbit coupling.", "The remaining notes are on the crystal's structure and ground state.", "The gap in r²SCAN is typically 20 to 30% too narrow, by our tests."], "values": {"mean_charges_e": {"Ca": 1.7, "Sn": 1.53, "P": 3.87, "O": -1.55}, "charges_of_unlike_sites_e": {"Sn1": 1.4, "Sn2": 1.59, "O1": -1.57, "O2": -1.52, "O3": -1.54, "O4": -1.62, "O5": -1.55, "O6": -1.53, "O7": -1.54}, "mean_basin_volumes_Å3": {"Ca": 12.8, "Sn": 21.6, "P": 2.9, "O": 15.9}}, "structure": {"cell": {"a": 8.81, "b": 7.165, "c": 10.234, "beta": 104.92}, "sites": [["Ca", "2a", 0, 0, 0], ["Sn", "2b", 0.5, 0, 0], ["Sn", "4e", 0.2909, 0.1288, 0.4654], ["P", "4e", 0.067, 0.0597, 0.6842], ["P", "4e", 0.3071, 0.7214, 0.1795], ["O", "4e", 0.1179, 0.0935, 0.8345], ["O", "4e", 0.1107, 0.5503, 0.8675], ["O", "4e", 0.1348, 0.2023, 0.6014], ["O", "4e", 0.1285, 0.6424, 0.156], ["O", "4e", 0.2782, 0.5914, 0.6072], ["O", "4e", 0.3878, 0.5806, 0.1062], ["O", "4e", 0.3869, 0.7273, 0.3281]], "relaxed_in": "r²SCAN", "starting_structure": "a calculated one from the Alexandria database"}, "ground_state": {"method": "r²SCAN", "program": "our DFT code", "energy_above_hull_meV_per_atom": 67, "magnetic_order": "none"}, "run_times": {"this_property": ["Our DFT code, r²SCAN single point with Bader charges (44 atoms, 60 k-points): 38 s on 16 vCPUs (AMD EPYC)."]}}